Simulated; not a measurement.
{"conductor": "Ru (hcp)", "grain_boundary": "asymmetric 22° boundary (10 -9 -1 7)/(5 -11 6 7)", "guest": "C", "series": ["One C atom in each repeat of the asymmetric 22° boundary (10 -9 -1 7)/(5 -11 6 7) of Ru (hcp)"], "method_of_the_energies": "Plane-wave PAW DFT in our DFT code, at 0 K, without vibrations or spin–orbit coupling. The periodic cell has 272 atoms, and two boundaries about 16 Å apart, which an inversion makes alike. r²SCAN relaxed its atoms (to 0.015 eV/Å, on a coarser mesh, and without the program's test for saddles) and its third vector. The energies are single points on a mesh of 18 k-points in the whole zone, in a single layer along the normal, with a Gaussian smearing of 0.15 eV extrapolated to none, and with the search for lower electronic states on. Those in PBEsol and RPBE are on r²SCAN's structures, scaled evenly to each method's own bulk volume. The plane waves fade out smoothly around 540 eV in r²SCAN, 510 eV in PBEsol and 510 eV in RPBE. The segregation energy is the cost of moving the guest to the boundary from the perfect crystal, so a negative one favours the boundary. In the perfect crystal the guest has the lowest of 3 forms that r²SCAN relaxed, in holes that a learned potential proposed or in an atom's place. That cell is fixed, and has 144 sites and 66 k-points. Any of the host's atoms that are gained or lost count at the bulk's energy. The clean boundary has the same cutoffs and k-points.", "method_of_the_resistance": "Landauer transmission at zero bias between two semi-infinite perfect crystals, from plane-wave PAW DFT in our DFT code, in r²SCAN, PBEsol and LAK (the meta-GGA of Lebeda, Aschebrock and Kümmel), all on one structure. The junction's potential comes from a slab of 400 atoms, with about 15 Å or more of each crystal, k-points that span 38 Å or more, a Gaussian smearing of 0.1 eV and no search for lower electronic states. Each crystal's potential comes from a bulk run of its own. The plane waves fade out smoothly around 540 eV in r²SCAN, 510 eV in PBEsol and 570 eV in LAK. The conductance per area, G, is averaged over the electrons' energies at 300 K, with the atoms at rest, and is summed over 50 inequivalent k-points in r²SCAN, on a fixed mesh of 12×8. With G₁ and G₂ the perfect crystals' ballistic conductances, the specific resistance is 1/G − (1/G₁ + 1/G₂)/2, a formula that takes the arriving electrons' directions to be randomised. 1 fΩ m² is 10⁻¹⁵ Ω m². The junction is one boundary of the periodic cell, cut midway to the next on each side, and not relaxed again. The program's second, refined self-consistent run was left out.", "structure_found_by": "The clean boundary is the lowest that r²SCAN relaxed after a search on learned potentials. The learned potential PET-MAD relaxed one C atom in each of 159 of the boundary's holes, which gave 101 unlike sites that lie within 4 Å of its plane and beside a disturbed atom. This series takes that potential's three lowest, and others spread evenly over its ranks. This one was number 1 from the lowest, and r²SCAN relaxed it, with no annealing. The guests repeat with the cell.", "tests": "For three lone O and C atoms at such boundaries in Ru and Cu, finer meshes at the boundary changed the segregation energy by at most 0.025 eV (2.5%). A finer sum over k-points, with 15 Å of each crystal in place of 11, changed the added resistance by at most 3% of itself. Thicker grains weren't tested with a guest. Without one, grains about 1.7 times as thick changed the resistance by 7% in MoSi2, by 4% in Cu and by under 2% in seven other conductors. On 15 ordered grain boundaries in 11 conductors, 25 Å of each crystal in the slab changed the resistance by at most 0.5%. As a second code, SIESTA with TBtrans repeated 21 of our smaller general boundaries and faults in PBEsol, on the same structures and by the same formula. Of those, 9 had guests, and all were drawn at random. Our DFT code's whole resistance differed from SIESTA's by a median 0.9%, and by at most 19%.", "lab_check": "We found no usable measurement of what a known amount of an impurity adds to a boundary's resistance. On elemental metals' clean boundaries this method missed its lab check, as in earlier studies, since real polycrystals resisted up to several times as much. These energies haven't been compared with measurements.", "geometry": {"chosen": "At random, from the boundaries with unlike planes on the two sides that fit a small periodic cell, are turned by over 15° and lie over 10° from a symmetric one. It stands for a general boundary, but isn't a draw from a real film's.", "lower grain": {"plane": "(10 -9 -1 7)", "along_x": "[-1 -4 5 -3]"}, "upper grain": {"plane": "(5 -11 6 7)", "along_x": "[-4 -1 5 -3]"}, "disorientation_deg": 22, "that_smallest_equivalent_rotation's_axis_from_the_boundary's_normal_deg": 68, "largest_strain_of_either_grain_in_the_plane_percent": 0.0, "r²SCAN_lattice_constants_A": [2.704, 2.704, 4.262]}, "doubts": ["Some of these results are doubtful; see the notes after them."], "guests_per_nm2": 0.84, "segregation_energy_eV": {"r²SCAN": -1.84, "PBEsol": -1.92, "RPBE": -1.62}, "resistance": {"r²SCAN": {"specific_resistance_fOhm_m2": 0.638, "conductance_per_fOhm_m2": 0.7892, "perfect_crystal's_ballistic_conductance_per_fOhm_m2": {"lower grain": 1.57, "upper grain": 1.61}, "percent_of_channels_reflected": {"lower grain": 49.8, "upper grain": 50.9}, "percent_that_must_reflect_for_want_of_a_channel_at_the_same_wavevector_of_this_cell": {"lower grain": 2.0, "upper grain": 4.0}, "change_in_the_resistance_on_every_other_k_point_percent": 0.1}, "PBEsol": {"specific_resistance_fOhm_m2": 0.642, "conductance_per_fOhm_m2": 0.7842, "perfect_crystal's_ballistic_conductance_per_fOhm_m2": {"lower grain": 1.56, "upper grain": 1.6}, "percent_of_channels_reflected": {"lower grain": 49.8, "upper grain": 51.0}, "percent_that_must_reflect_for_want_of_a_channel_at_the_same_wavevector_of_this_cell": {"lower grain": 2.0, "upper grain": 5.0}, "change_in_the_resistance_on_every_other_k_point_percent": 0.1}, "LAK": {"specific_resistance_fOhm_m2": 0.64, "conductance_per_fOhm_m2": 0.7887, "perfect_crystal's_ballistic_conductance_per_fOhm_m2": {"lower grain": 1.57, "upper grain": 1.61}, "percent_of_channels_reflected": {"lower grain": 49.9, "upper grain": 51.0}, "percent_that_must_reflect_for_want_of_a_channel_at_the_same_wavevector_of_this_cell": {"lower grain": 2.0, "upper grain": 4.0}, "change_in_the_resistance_on_every_other_k_point_percent": 0.4}}, "its_range_across_methods_as_percent_of_their_mean": 0.7, "resistivity_that_one_such_boundary_across_a_line_every_10_nm_would_add_uOhm_cm": {"r²SCAN": 6.38, "PBEsol": 6.42, "LAK": 6.4}, "the_clean_boundary": {"r²SCAN_energy_J_m2": 2.03, "specific_resistance_fOhm_m2": {"r²SCAN": 0.662, "PBEsol": 0.668, "LAK": 0.664}}, "added_resistance": {"fOhm_m2": {"r²SCAN": -0.024, "PBEsol": -0.025, "LAK": -0.024}, "as_percent_of_the_clean": {"r²SCAN": -3.7, "PBEsol": -3.8, "LAK": -3.6}, "agreement": "Every method has the resistance fall.", "fOhm_m2_on_every_other_k_point": {"r²SCAN": -0.021, "PBEsol": -0.022, "LAK": -0.021}}, "the_boundary": {"about": "In r²SCAN, against the perfect crystal with as many atoms. An atom is disturbed if its dozen or so nearest neighbours lie, as a root mean square, over 0.26 Å from their places on either side. Those counts, the distances and the holes are of the host's atoms alone. A guest's neighbours reach to 1.25 times its shortest bond to another element, allowing for the atoms' sizes.", "guests": [{"height_over_the_boundary's_plane_A": 0.6, "neighbours_A": [["Ru", 2.02], ["Ru", 2.06], ["Ru", 2.06], ["Ru", 2.09], ["Ru", 2.27]], "Voronoi_volume_A3": 10.1, "Bader_charge_e": -0.76}], "the_guest_in_the_bulk": {"sort": "an added atom", "neighbours_A": [["Ru", 2.0], ["Ru", 2.0], ["Ru", 2.0], ["Ru", 2.0], ["Ru", 2.0], ["Ru", 2.0]], "Voronoi_volume_A3": 8.0, "Bader_charge_e": -0.9}, "farthest_that_a_host_atom_moved_A": 1.33, "with_the_guests": {"repeat's_area_A2": 118.5, "excess_volume_A3_per_A2": 0.29, "disturbed_atoms_per_nm2": 32.9, "thickness_of_their_layer_A": 5.2, "change_in_pairs_within_3.24_A_per_nm2": {"Ru–Ru": -15.2}, "shortest_distances_A": {"Ru–Ru": {"here": 2.39, "in_the_bulk": 2.64}}, "roomiest_hole's_distance_to_its_atoms_A": {"here": 2.09, "in_the_bulk": 1.89}}, "clean": {"repeat's_area_A2": 118.5, "excess_volume_A3_per_A2": 0.27, "disturbed_atoms_per_nm2": 32.1, "thickness_of_their_layer_A": 5.0, "change_in_pairs_within_3.24_A_per_nm2": {"Ru–Ru": -13.5}, "shortest_distances_A": {"Ru–Ru": {"here": 2.38, "in_the_bulk": 2.64}}, "roomiest_hole's_distance_to_its_atoms_A": {"here": 2.12, "in_the_bulk": 1.89}}}, "structure": {"repeat_in_the_plane_A": [[8.3278, 0.0, 0.0], [3.4715, 14.2352, 0.0]], "lower_crystal": {"fills_the_heights_below_A": 0.0, "vectors_A": [[-8.3278, 0.0, 0.0], [-3.4715, -14.2352, 0.0], [-2.1951, 1.5626, 0.2277]], "atoms_A": [["Ru", 7.543, 6.262, -2.372], ["Ru", 6.891, 5.02, -0.133]]}, "atoms_between_A": [["Ru", 4.885, 9.237, 0.127], ["Ru", 4.696, 6.602, 0.149], ["Ru", 2.489, 8.163, 0.321], ["Ru", 2.692, 10.814, 0.33], ["Ru", 8.636, 9.685, 0.441], ["Ru", 8.868, 12.305, 0.488], ["Ru", 6.434, 11.279, 0.746], ["Ru", 6.639, 13.921, 0.832], ["Ru", 4.229, 12.85, 1.059], ["Ru", 6.943, 0.096, 1.157], ["Ru", 1.014, 1.255, 1.184], ["Ru", 7.166, 2.786, 1.267], ["Ru", 4.722, 1.722, 1.476], ["Ru", 4.928, 4.349, 1.531], ["Ru", 2.737, 5.923, 1.83], ["Ru", 2.536, 3.297, 1.843], ["Ru", 8.835, 7.515, 1.877], ["Ru", 8.661, 4.851, 1.988], ["Ru", 6.676, 9.011, 2.076], ["Ru", 6.459, 6.389, 2.088], ["Ru", 4.432, 10.635, 2.386], ["Ru", 4.27, 7.986, 2.397], ["Ru", 10.349, 9.56, 2.561], ["Ru", 8.203, 11.012, 2.648], ["Ru", 8.413, 13.654, 2.706], ["Ru", 10.592, 12.182, 2.732], ["Ru", 5.96, 12.693, 3.035], ["Ru", 2.791, 1.061, 3.199], ["Ru", 6.559, 1.409, 3.286], ["Ru", 0.4, 0.013, 3.514], ["Ru", 8.911, 2.616, 3.529], ["Ru", 6.693, 4.126, 3.551], ["Ru", 4.364, 3.037, 3.76], ["Ru", 4.468, 5.678, 3.82], ["Ru", 2.19, 7.397, 3.94], ["Ru", 8.168, 6.403, 4.114], ["Ru", 6.197, 10.431, 4.246], ["Ru", 6.059, 7.766, 4.258], ["Ru", 2.056, 4.653, 4.382], ["Ru", 8.406, 8.997, 4.477], ["Ru", 3.605, 9.618, 4.622], ["Ru", 8.035, 12.232, 4.787], ["Ru", 4.145, 12.131, 4.906], ["Ru", 4.851, 0.637, 4.982], ["Ru", 5.91, 14.019, 5.435], ["Ru", 6.933, 2.292, 5.479], ["Ru", 10.111, 11.309, 5.542], ["C", 3.593, 5.124, 5.601], ["Ru", 3.941, 7.361, 5.719], ["Ru", 3.02, 2.314, 5.79], ["Ru", 7.75, 4.705, 5.811], ["Ru", 10.666, 13.967, 6.02], ["Ru", 9.682, 6.49, 6.272], ["Ru", 5.196, 4.029, 6.275], ["Ru", 5.79, 9.048, 6.296], ["Ru", 6.284, 11.626, 6.546], ["Ru", 0.757, 1.476, 6.57], ["Ru", 10.294, 8.982, 6.603], ["Ru", 6.028, 6.48, 6.852], ["Ru", 8.272, 13.292, 7.034], ["Ru", 1.487, 4.0, 7.1], ["Ru", 3.89, 10.699, 7.127], ["Ru", 7.957, 8.182, 7.324], ["Ru", 5.425, 1.558, 7.375], ["Ru", 4.505, 13.245, 7.485], ["Ru", 3.533, 5.675, 7.617], ["Ru", 8.496, 10.741, 7.753], ["Ru", 7.436, 3.209, 7.905], ["Ru", 3.022, 0.699, 8.004], ["Ru", 4.144, 8.256, 8.109], ["Ru", 10.47, 12.413, 8.197], ["Ru", 8.104, 5.74, 8.279], ["Ru", 3.699, 3.2, 8.436], ["Ru", 6.12, 9.965, 8.61], ["Ru", 7.614, 0.7, 8.634], ["Ru", 10.08, 7.402, 8.736], ["Ru", 5.689, 4.893, 8.954], ["Ru", 6.742, 12.474, 8.973], ["Ru", 10.697, 9.936, 9.125], ["Ru", 1.278, 2.381, 9.15], ["Ru", 6.343, 7.412, 9.362], ["Ru", 8.71, 14.158, 9.443], ["Ru", 1.957, 4.911, 9.595], ["Ru", 4.334, 11.634, 9.644], ["Ru", 8.308, 9.12, 9.842], ["Ru", 5.888, 2.44, 9.862], ["Ru", 4.978, 14.161, 10.036], ["Ru", 3.937, 6.624, 10.128], ["Ru", 8.938, 11.639, 10.249], ["Ru", 7.873, 4.117, 10.351], ["Ru", 3.479, 1.606, 10.54], ["Ru", 4.573, 9.162, 10.564], ["Ru", 10.896, 13.337, 10.75], ["Ru", 8.536, 6.645, 10.756], ["Ru", 4.137, 4.123, 10.962], ["Ru", 6.54, 10.847, 11.048], ["Ru", 8.087, 1.626, 11.181], ["Ru", 2.171, 8.34, 11.253], ["Ru", 7.182, 13.376, 11.444], ["Ru", 6.12, 5.823, 11.457], ["Ru", 2.808, 10.869, 11.653], ["Ru", 1.735, 3.324, 11.684], ["Ru", 6.771, 8.353, 11.879], ["Ru", 5.684, 0.82, 11.932], ["Ru", 2.387, 5.852, 12.116], ["Ru", 4.776, 12.55, 12.146], ["Ru", 6.339, 3.349, 12.349], ["Ru", 8.736, 10.048, 12.369], ["Ru", 1.955, 0.839, 12.554], ["Ru", 4.361, 7.539, 12.613], ["Ru", 9.382, 12.575, 12.786], ["Ru", 8.311, 5.039, 12.837], ["Ru", 5.009, 10.071, 13.038], ["Ru", 3.928, 2.528, 13.053], ["Ru", 8.96, 7.567, 13.254], ["Ru", 7.879, 0.028, 13.274], ["Ru", 4.584, 5.056, 13.471], ["Ru", 6.978, 11.761, 13.526], ["Ru", 8.53, 2.555, 13.698], ["Ru", 2.601, 9.254, 13.744], ["Ru", 4.154, 0.054, 13.94], ["Ru", 6.553, 6.748, 13.97], ["Ru", 3.25, 11.782, 14.159], ["Ru", 2.175, 4.242, 14.192], ["Ru", 7.203, 9.277, 14.388], ["Ru", 6.125, 1.741, 14.428], ["Ru", 2.828, 6.772, 14.618], ["Ru", 5.218, 13.47, 14.653], ["Ru", 6.776, 4.269, 14.844], ["Ru", 9.173, 10.966, 14.876], ["Ru", 2.398, 1.762, 15.065], ["Ru", 4.797, 8.463, 15.119], ["Ru", 9.82, 13.491, 15.293], ["Ru", 8.748, 5.958, 15.34], ["Ru", 5.447, 10.993, 15.537], ["Ru", 4.367, 3.45, 15.559]], "upper_crystal": {"fills_the_heights_above_A": 15.659, "vectors_A": [[-8.3278, 0.0, 0.0], [-3.4715, -14.2352, 0.0], [-4.3766, -2.5046, 0.2277]], "atoms_A": [["Ru", 10.927, 9.254, 13.743], ["Ru", 9.397, 8.484, 15.754]]}}, "notes_on_the_results": {"doubts": ["The host has changed its form, which the added resistance includes. With the guests taken out again, r²SCAN relaxes it to 0.04 eV a repeat below the clean form, where it has 0.646 fΩ m² against the clean form's 0.662.", "Atoms in the middle between the two boundaries lie up to 0.2 Å from the crystal's sites, so the junction is strained where it meets the perfect crystals, and a longer cell may give other values.", "In r²SCAN, PBEsol and LAK: a crystal's potential in the slab strays from its bulk's by over 0.15 eV somewhere, so the slab may be too short."]}, "run_times": ["relaxations of the guest in the boundary's holes, on the learned potential PET-MAD (272 atoms): 782 s on 32 vCPUs (Intel Xeon).", "r²SCAN relaxation of the boundary with its guest, in our DFT code (272 atoms): 22 s on one H200.", "r²SCAN single points of the grains' perfect crystals, in our DFT code, 2 runs (2 atoms): 7 to 12 s each on one H200.", "r²SCAN relaxation of the clean boundary, in our DFT code (270 atoms): 11 s on one H200.", "relaxations of the guest in the perfect crystal's holes, on the learned potential PET-MAD (145 atoms): 63 s on 16 vCPUs (Intel Xeon).", "r²SCAN relaxation of the guest in the perfect crystal, in our DFT code, 3 runs (144 to 145 atoms): 190 to 307 s each on 16 vCPUs (AMD EPYC).", "r²SCAN single point of the perfect supercell, in our DFT code (144 atoms): 56 s on 16 vCPUs (AMD EPYC).", "r²SCAN single point of the guest in the perfect crystal, in our DFT code (145 atoms): 96 s on one H200.", "r²SCAN single point of the perfect supercell, in our DFT code (144 atoms): 72 s on one H200.", "PBEsol relaxation of the bulk, in our DFT code (2 atoms): 8 s on 16 vCPUs (AMD EPYC).", "PBEsol single point of the guest in the perfect crystal, in our DFT code (145 atoms): 54 s on one H200.", "PBEsol single point of the perfect supercell, in our DFT code (144 atoms): 40 s on one H200.", "RPBE relaxation of the bulk, in our DFT code (2 atoms): 9 s on 16 vCPUs (AMD EPYC).", "RPBE single point of the guest in the perfect crystal, in our DFT code (145 atoms): 67 s on one H200.", "RPBE single point of the perfect supercell, in our DFT code (144 atoms): 44 s on one H200.", "r²SCAN single point of the bicrystal with its guests, in our DFT code (272 atoms): 168 s on one H200.", "PBEsol single point of the bicrystal with its guests, in our DFT code (272 atoms): 89 s on one H200.", "PBEsol single points of the grains' perfect crystals, in our DFT code (2 atoms): 11 s on one H200.", "RPBE single point of the bicrystal with its guests, in our DFT code (272 atoms): 101 s on one H200.", "RPBE single points of the grains' perfect crystals, in our DFT code (2 atoms): 26 s on one H200.", "r²SCAN single point of the bicrystal, in our DFT code (270 atoms): 165 s on one H200.", "PBEsol single point of the bicrystal, in our DFT code (270 atoms): 92 s on one H200.", "RPBE single point of the bicrystal, in our DFT code (270 atoms): 92 s on one H200.", "r²SCAN transmission in our DFT code (400 atoms): 791 s on one H100.", "PBEsol transmission in our DFT code, 2 runs (399 to 400 atoms): 402 to 405 s each on one H200.", "LAK transmission in our DFT code, 2 runs (399 to 400 atoms): 490 to 567 s each on one H200.", "r²SCAN transmission in our DFT code, 2 runs (399 atoms): 439 to 454 s each on one H200.", "r²SCAN relaxation of the boundary with its guests taken out again, in our DFT code (270 atoms): 29 s on one H200."]}